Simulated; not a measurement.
{"formula": "CaMgVO4F", "space_group": "C2/c", "property": "phonon spectrum", "method": {"name": "harmonic phonons by finite displacements in r²SCAN", "program": "The DFT code for the forces and phonopy 4.13 for the interpolation, with our own scripts for the force constants and sums", "known_error": "In our tests of r²SCAN on insulators without moments, the highest optical frequency at Γ, without any longitudinal shift, was typically 1.3% from the measured one (91 crystals) and the entropy at 298 K 1.2% (62), with nine in ten within about 6 and 4%, but one soft polar mode was 30% too low."}, "notes": ["The force constants are from frozen waves at 6 distinct wavevectors, on a superlattice that is at least 11 Å across.", "The LO–TO splitting is from Born charges and ε∞ found by perturbation theory with r²SCAN.", "The optical frequencies at Γ are without the shift of the longitudinal modes.", "The sums over the modes are given whether or not the crystal survives to each temperature, and leave out anharmonicity and thermal expansion.", "An instability between the calculated wavevectors could be missed, as could a weak one to a uniform strain.", "The Debye temperature is that of a Debye spectrum with the same mean frequency, and can lie far from the usual one, which rests on the sound waves.", "The dispersion's lines are in the reciprocal axes of the conventional cell, and run from Γ up to the wave that doubles the primitive cell. A point with * is interpolated, which is least sure for the lowest branches, and can make a real mode imaginary. At ζ = 0 the longitudinal modes have their shift for that direction.", "Wavevectors q are in the reciprocal axes of the conventional cell. After ≡ comes the shortest equivalent one.", "The remaining notes are on the crystal's structure and ground state.", "In our tests on thirteen oxides of pentavalent V, the gap in r²SCAN was from 13% narrower than the measured one to 30% wider, and more often wider."], "values": {"has_imaginary_modes": false, "highest_frequency_cm-1": 941, "optical_frequencies_at_gamma_cm-1": [51, 92, 121, 123, 136, 141, 145, 189, 190, 218, 227, 227, 231, 234, 243, 251, 251, 256, 283, 297, 311, 331, 332, 341, 364, 377, 378, 382, 390, 402, 418, 425, 432, 457, 488, 509, 581, 803, 812, 815, 816, 852, 882, 892, 895], "highest_longitudinal_frequency_at_gamma_cm-1": 941, "frequencies_at_zone_boundary_cm-1": {"q = (1/2, 1/2, 0)": [55, 86, 87, 111, 128, 140, 142, 158, 159, 174, 177, 194, 195, 208, 215, 221, 231, 231, 247, 250, 275, 285, 296, 315, 331, 335, 355, 359, 364, 384, 386, 397, 406, 416, 436, 437, 459, 492, 516, 582, 795, 830, 846, 847, 864, 878, 889, 933], "q = (1, 0, 0) ≡ (0, 1, 0)": [56, 79, 99, 120, 131, 140, 144, 149, 165, 184, 191, 208, 209, 214, 226, 234, 241, 242, 243, 252, 265, 271, 289, 310, 328, 338, 346, 365, 376, 376, 380, 397, 406, 409, 412, 442, 452, 482, 516, 582, 801, 824, 853, 858, 866, 882, 898, 927], "q = (1/2, 1/2, 1/2)": [63, 88, 102, 121, 126, 131, 146, 163, 167, 183, 185, 190, 199, 199, 214, 215, 238, 243, 250, 267, 291, 292, 300, 303, 327, 332, 353, 364, 371, 372, 382, 384, 402, 416, 420, 447, 449, 466, 560, 574, 796, 826, 829, 857, 871, 877, 887, 933], "q = (0, 0, 1/2)": [69, 69, 76, 76, 115, 115, 146, 146, 164, 164, 187, 187, 209, 209, 220, 220, 228, 228, 250, 250, 298, 298, 311, 311, 334, 334, 360, 360, 377, 377, 394, 394, 412, 412, 432, 432, 444, 444, 569, 569, 810, 810, 816, 816, 885, 885, 917, 917], "q = (1, 0, 1/2) ≡ (0, 1, 1/2)": [91, 91, 123, 123, 140, 140, 160, 160, 171, 171, 185, 185, 197, 197, 231, 231, 245, 245, 246, 246, 300, 300, 301, 301, 320, 320, 357, 357, 377, 377, 400, 400, 407, 407, 418, 418, 436, 436, 563, 563, 811, 811, 858, 858, 877, 877, 908, 908]}, "dispersion_cm-1": {"(ζ, 0, 0)": {"ζ = 0": [0, 0, 0, 51, 92, 121, 123, 136, 141, 147, 190, 203, 220, 227, 227, 234, 241, 243, 251, 251, 260, 284, 297, 311, 331, 332, 364, 365, 378, 382, 390, 402, 416, 425, 432, 443, 457, 488, 509, 582, 812, 815, 816, 827, 882, 892, 895, 928], "ζ = 1/2*": [69, 74, 94, 99, 127, 135, 146, 161, 164, 176, 185, 187, 189, 198, 219, 220, 230, 238, 241, 262, 269, 299, 313, 320, 322, 338, 347, 356, 358, 377, 390, 403, 407, 411, 423, 442, 456, 489, 515, 582, 806, 826, 840, 844, 870, 882, 899, 920], "ζ = 1": [56, 79, 99, 120, 131, 140, 144, 149, 165, 184, 191, 208, 209, 214, 226, 234, 241, 242, 243, 252, 265, 271, 289, 310, 328, 338, 346, 365, 376, 376, 380, 397, 406, 409, 412, 442, 452, 482, 516, 582, 801, 824, 853, 858, 866, 882, 898, 927]}, "(0, ζ, 0)": {"ζ = 0": [0, 0, 0, 51, 92, 121, 123, 138, 141, 145, 189, 190, 218, 227, 227, 231, 234, 251, 251, 253, 256, 283, 309, 315, 331, 341, 364, 364, 377, 382, 390, 399, 418, 425, 429, 448, 457, 488, 523, 581, 803, 815, 816, 852, 866, 882, 895, 941], "ζ = 1/2*": [26, 57, 81, 86, 122, 135, 141, 154, 167, 178, 180, 187, 193, 207, 217, 220, 223, 234, 246, 269, 270, 290, 302, 312, 337, 340, 349, 367, 375, 381, 389, 407, 411, 419, 420, 433, 458, 484, 521, 581, 803, 816, 835, 861, 869, 882, 888, 936], "ζ = 1": [56, 79, 99, 120, 131, 140, 144, 149, 165, 184, 191, 208, 209, 214, 226, 234, 241, 242, 243, 252, 265, 271, 289, 310, 328, 338, 346, 365, 376, 376, 380, 397, 406, 409, 412, 442, 452, 482, 516, 582, 801, 824, 853, 858, 866, 882, 898, 927]}, "(0, 0, ζ)": {"ζ = 0": [0, 0, 0, 51, 121, 123, 130, 136, 141, 156, 190, 199, 219, 227, 227, 234, 236, 243, 251, 251, 258, 297, 299, 311, 331, 332, 351, 364, 378, 382, 390, 402, 410, 421, 425, 432, 457, 488, 509, 604, 808, 812, 815, 816, 882, 892, 895, 930], "ζ = 1/4*": [36, 48, 64, 74, 102, 124, 139, 144, 153, 160, 178, 201, 213, 217, 220, 227, 235, 242, 247, 251, 275, 299, 303, 319, 327, 336, 348, 368, 375, 381, 385, 403, 410, 423, 425, 435, 453, 458, 536, 595, 809, 811, 815, 817, 883, 887, 904, 926], "ζ = 1/2": [69, 69, 76, 76, 115, 115, 146, 146, 164, 164, 187, 187, 209, 209, 220, 220, 228, 228, 250, 250, 298, 298, 311, 311, 334, 334, 360, 360, 377, 377, 394, 394, 412, 412, 432, 432, 444, 444, 569, 569, 810, 810, 816, 816, 885, 885, 917, 917]}}, "density_of_states": {"bin_width_cm-1": 50, "percent_of_modes": [0, 6, 9, 12, 12, 7, 9, 12, 10, 3, 1, 3, 0, 0, 0, 1, 6, 8, 2]}, "mean_frequency_cm-1": 378, "mean_frequency_by_element_cm-1": {"Ca": 183, "Mg": 337, "V": 428, "O": 437, "F": 326}, "debye_temperature_of_the_mean_frequency_K": 725, "widest_gap_cm-1": 188, "branch_groups": [{"branches": 38, "range_cm-1": [0, 497], "kinetic_energy_percent": {"O": 47, "Ca": 16, "Mg": 13, "F": 13, "V": 11}}, {"branches": 2, "range_cm-1": [509, 607], "kinetic_energy_percent": {"F": 48, "Mg": 46}}, {"branches": 8, "range_cm-1": [795, 941], "kinetic_energy_percent": {"O": 75, "V": 24}}], "zero_point_energy_meV_per_atom": 70.2, "vibrational_free_energy_meV_per_atom": {"50 K": 70, "100 K": 69, "200 K": 60, "298 K": 44, "600 K": -41, "1000 K": -209}, "vibrational_entropy_J_per_K_mol_atoms": {"50 K": 1.1, "100 K": 4.5, "200 K": 12.5, "298 K": 19.2, "600 K": 33.9, "1000 K": 46.0}, "isochoric_heat_capacity_J_per_K_mol_atoms": {"50 K": 2.6, "100 K": 7.8, "200 K": 15.1, "298 K": 18.7, "600 K": 22.8, "1000 K": 24.1}, "isochoric_specific_heat_at_298_K_J_per_g_K": 0.754, "mean_on_site_force_constant_N_per_m": {"Ca": 104, "Mg": 188, "V": 831, "O": 246, "F": 144}, "rms_displacement_along_one_axis_at_298_K_Å": {"Ca": 0.121, "Mg": 0.082, "V": 0.071, "O": 0.099, "F": 0.096}, "rms_displacement_along_one_axis_at_0_K_Å": {"Ca": 0.056, "Mg": 0.051, "V": 0.038, "O": 0.061, "F": 0.059}, "rms_displacement_by_axis_at_298_K_Å": {"Ca": {"a": 0.116, "b": 0.078, "c": 0.172}, "Mg": {"a": 0.082, "b": 0.082, "c": 0.081}, "V": {"a": 0.068, "b": 0.068, "c": 0.078}, "O": {"a": 0.092, "b": 0.095, "c": 0.112}, "F": {"a": 0.116, "b": 0.086, "c": 0.079}}}, "structure": {"cell": {"a": 6.757, "b": 8.973, "c": 7.105, "beta": 113.65}, "sites": [["Ca", "4e", 0, 0.331, 0.25], ["Mg", "4a", 0, 0, 0], ["V", "4e", 0, 0.6793, 0.25], ["O", "8f", 0.115, 0.2136, 0.6196], ["O", "8f", 0.1809, 0.4389, 0.9194], ["F", "4e", 0, 0.0807, 0.25]], "relaxed_in": "r²SCAN", "starting_structure": "a calculated one from the Open Quantum Materials Database"}, "ground_state": {"method": "r²SCAN", "program": "dft", "energy_above_hull_meV_per_atom": 0, "magnetic_order": "none"}, "notes_on_the_results": {"notes": ["The zone's boundary is listed only where a wave doubles the cell. The softest mode there has 71% of its kinetic energy on Ca and 20% on O. Ca moves furthest."]}, "run_times": {"this_property": ["r²SCAN single point, 31 runs (16 atoms, 4×4×4 k-mesh): 12 to 19 s each on 4 vCPUs (AMD EPYC), summing to 8.4 min.", "r²SCAN single point, 90 runs (32 atoms, 32 k-points): 8 to 20 s each on 16 vCPUs, summing to 19 min.", "r²SCAN DFPT permittivity and Born charges with their ground state (16 atoms, 48 k-points, further k-points of its own for the field's response): 12 s on 16 vCPUs (AMD EPYC).", "phonopy, phonon spectrum and thermal properties from given force constants (16 atoms): 11 s on 4 vCPUs (Intel Xeon).", "phonopy, phonon density of states from given force constants (16 atoms): 4 s on 4 vCPUs (Intel Xeon).", "phonopy, phonon dispersion from given force constants (16 atoms): 2 s on 4 vCPUs (Intel Xeon).", "Together these used 5.7 vCPU-hours."]}}